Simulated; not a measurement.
{"formula": "Ba5Mg3", "space_group": "P4/mmm", "property": "magnetic ground state among collinear orders", "method": {"name": "r²SCAN", "program": "dft", "known_error": "On metals with no moment on V to Ni or in an f shell in our tests, it told rightly whether a magnet has a net moment or is an antiferromagnet in 4 of 7, gave moments to 7 of 18 that have no magnetic order, and made weak magnets' moments several times too large. Its competing phases and elements may have used one too. Put on one zero, their energies agreed within 0.13 meV per atom in nine of ten, but about one magnetic run in fifty ended in another state."}, "notes": ["The moments are spins alone, and a site's is that within a sphere whose radius is about 0.4 of its atom's shortest bond.", "A label such as Ba1 counts that element's sites, in the structure's order.", "The polarisation is averaged over about 0.1 eV."], "caution": "Some of these results are doubtful; see the notes after them.", "structure": {"cell": {"a": 4.388, "c": 20.253}, "sites": [["Ba", "1a", 0, 0, 0], ["Ba", "2g", 0, 0, 0.2146], ["Ba", "2h", 0.5, 0.5, 0.3943], ["Mg", "1b", 0, 0, 0.5], ["Mg", "2h", 0.5, 0.5, 0.1079]], "relaxed_in": "r²SCAN", "starting_structure": "a calculated one from the Alexandria database"}, "values": {"magnetic_order": "ferromagnetic", "kind_of_order_is_decided_in_this_method": false, "net_moment_μB_per_formula_unit": 0.29, "magnetisation_T": 0.009, "site_moments_μB": {"Ba1": 0.03, "Mg1": -0.09, "Mg2": 0.05}, "spin_polarisation_at_fermi_level_percent": 4, "list_of_orders": [{"order": "parallel spins", "energy_meV_per_magnetic_atom": 0}, {"order": "no moments", "energy_meV_per_magnetic_atom": 18.5}]}, "ground_state": {"method": "r²SCAN", "program": "dft", "energy_above_hull_meV_per_atom": 8}, "notes_on_the_results": {"notes": ["By their coarse meshes of k-points, the list's energies can be several meV off.", "The magnetic order is undecided, since a rougher run with opposed spins, which are slight within the atomic spheres, ended near or below parallel spins and wasn't followed up. The values are for the lowest of the other states. DFT often gives a metal weak moments that the real one lacks, so this one's may not be real.", "No state is clearly lower than this one, of those found from seven collinear starts. The list's distances and energies, per Mg, are from rougher runs with fewer k-points, on the structure relaxed from parallel spins. With the two compared states relaxed and with the full k-points, the best other state lies 14.3 meV per Mg higher. One rougher run, whose opposed spins are slight within the atomic spheres, ended 1.5 meV per Mg above parallel spins, and isn't counted among the other states. So parallel spins may lead by less or not at all."]}}